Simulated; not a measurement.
{"formula": "Na2B2O4(OH)4·6H2O", "space_group": "P-1", "property": "effective masses", "method": {"name": "r²SCAN+rVV10 without spin–orbit coupling or phonons, as the bare bands' conductivity masses, averaged over each edge's carriers at 300 K", "program": "The DFT code and BoltzTraP2 26.3.1", "known_error": "We have no test on bands as narrow as its holes', whose masses depend strongly on the functional, and whose real carriers often hop as small polarons, while in our tests the electrons' masses of 12 semiconductors were 8% off HSE06's."}, "notes": ["A carrier's mass is the harmonic mean over directions.", "The distance to the next band is the least at one k-point, among the states within 0.1 eV of the edge.", "A density-of-states mass gives the effective density of states at 300 K, and can lie under the conductivity mass where a band isn't parabolic.", "Coordinates of k are in the reciprocal axes of the conventional cell.", "The remaining notes are on the crystal's structure and ground state.", "The gap in r²SCAN+rVV10 is typically 20 to 30% too narrow, by our tests."], "structure": {"cell": {"a": 6.579, "b": 6.925, "c": 7.149, "alpha": 70.27, "beta": 79.7, "gamma": 65.02}, "sites": [["Na", "1a", 0, 0, 0], ["Na", "1d", 0.5, 0, 0], ["H", "2i", 0.009, 0.6703, 0.499], ["H", "2i", 0.0945, 0.1797, 0.2587], ["H", "2i", 0.1215, 0.5332, 0.2], ["H", "2i", 0.2453, 0.9262, 0.3313], ["H", "2i", 0.3337, 0.5916, 0.1596], ["H", "2i", 0.3342, 0.1288, 0.6463], ["H", "2i", 0.3187, 0.9005, 0.6795], ["H", "2i", 0.3178, 0.4698, 0.9212], ["B", "2i", 0.3087, 0.5089, 0.6305], ["O", "2i", 0.0642, 0.5975, 0.6321], ["O", "2i", 0.1877, 0.0509, 0.2115], ["O", "2i", 0.2017, 0.6126, 0.0975], ["O", "2i", 0.2844, 0.0163, 0.7429], ["O", "2i", 0.3672, 0.7094, 0.5354], ["O", "2i", 0.3884, 0.3647, 0.4969], ["O", "2i", 0.3962, 0.3866, 0.8241]], "relaxed_in": "r²SCAN+rVV10", "starting_structure": "a measured one from the Crystallography Open Database"}, "values": {"electron_mass_mₑ": 2.2, "electron_masses_by_direction_mₑ": {"at 16° from a": 1.3, "at 14° from [1−10]": 2.3, "at 5° from the normal to the ab plane": 4.8}, "electron_mass_within_layers_mₑ": 2.0, "electron_density_of_states_mass_mₑ": 2.4, "effective_density_of_conduction_states_at_300_K_per_cm3": 9.1e+19, "conduction_bottom_at": "zone-boundary point k = (0.5, 0, 0)", "distance_to_the_next_conduction_band_eV": 0.61, "hole_mass_mₑ": 18, "hole_masses_by_direction_mₑ": {"at 7° from [01−1]": 9.6, "at 9° from [101]": 22, "at 22° from [1−10]": 47}, "hole_mass_within_layers_mₑ": 14, "hole_density_of_states_mass_mₑ": 14, "effective_density_of_valence_states_at_300_K_per_cm3": 1.3e+21, "valence_top_at": "Γ", "distance_to_the_next_valence_band_eV": 0.2}, "ground_state": {"method": "r²SCAN+rVV10", "program": "dft", "energy_above_hull_meV_per_atom": 40, "magnetic_order": "none"}, "notes_on_the_results": {"notes": ["The remaining notes are on the crystal's structure and ground state.", "Its volume ends 6% smaller than in the measured structure from which it began. The calculation leaves out thermal and zero-point expansion."]}, "run_times": {"this_property": ["r²SCAN+rVV10 single point with band energies, 4 runs (34 atoms, 48 k-points): from 10 s (bands at 106 k-points) to 18 s (bands at 320 k-points) on 16 vCPUs (AMD EPYC), summing to 61 s.", "BoltzTraP2, band interpolation and Boltzmann transport (34 atoms, 4 bands, 362 irreducible k-points): 3 s on 4 vCPUs (Intel Xeon).", "Together these used 16 vCPU-minutes."]}}